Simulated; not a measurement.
{"formula": "Sr5Ca5Bi6", "space_group": "Amm2", "property": "electric field gradients and quadrupole couplings", "method": {"name": "r²SCAN+rVV10", "program": "dft", "known_error": "In our tests on 74 crystals, none a known magnet or with a U, 83 quadrupole couplings lay typically 10% from the measured ones, but small ones can be far off, and in four salts with nearly degenerate d orbitals Fe's Mössbauer splittings were mostly 1.6 to 3 times too large."}, "notes": ["The gradients are for atoms at rest. Vzz is the tensor's principal value of largest size. A coupling is the size of eQVzz/h, for the isotope's tabulated quadrupole moment Q (Stone, IAEA, INDC(NDS)-0833, 2021, and for Bi arXiv:2503.19488). A site's number counts its element's sites in the structure's order. The gradients are calculated with harder PAW data than usual, which can change the gradients at elements other than Bi by about a tenth.", "Spin–orbit coupling is left out, which can move the gradients at and beside Bi. In our tests it moved some heavy elements' by next to nothing, and Bi's in Bi₂Se₃ by over half.", "The gradients are those of the magnetic state, whose order, uneven filling of the orbitals or slight distortion can give a site a gradient or an asymmetry that the structure's symmetry forbids. Where it makes a site's atoms differ, the largest is given. An NQR line leaves out the hyperfine field of that order, which would split it."], "caution": "The crystal's structure or ground state is in some doubt; see the notes after the results.", "structure": {"cell": {"a": 7.172, "b": 16.32, "c": 9.487}, "sites": [["Sr", "2a", 0, 0, 0], ["Sr", "4d", 0, 0.1245, 0.3783], ["Sr", "4e", 0.5, 0.1255, 0.127], ["Ca", "2b", 0.5, 0, 0.5084], ["Ca", "8f", 0.25, 0.1663, 0.7512], ["Bi", "2a", 0, 0, 0.6468], ["Bi", "2b", 0.5, 0, 0.8551], ["Bi", "4d", 0, 0.1971, 0.056], ["Bi", "4e", 0.5, 0.1924, 0.4514]], "relaxed_in": "r²SCAN+rVV10", "starting_structure": "a calculated one from the Alexandria database"}, "values": {"sites": {"Sr1": {"Vzz_1e21_V_per_m2": -4.18, "asymmetry": 0.57, "isotope": "87Sr", "quadrupole_coupling_size_MHz": 30.8, "highest_NQR_line_MHz": 4.99}, "Sr2": {"Vzz_1e21_V_per_m2": -4.15, "asymmetry": 0.39, "isotope": "87Sr", "quadrupole_coupling_size_MHz": 30.6, "highest_NQR_line_MHz": 5.04}, "Sr3": {"Vzz_1e21_V_per_m2": -3.93, "asymmetry": 0.36, "isotope": "87Sr", "quadrupole_coupling_size_MHz": 29.0, "highest_NQR_line_MHz": 4.78}, "Ca1": {"Vzz_1e21_V_per_m2": -1.93, "asymmetry": 0.71, "isotope": "43Ca", "quadrupole_coupling_size_MHz": 1.91, "highest_NQR_line_MHz": 0.387}, "Ca2": {"Vzz_1e21_V_per_m2": 0.31, "asymmetry": 0.4, "isotope": "43Ca", "quadrupole_coupling_size_MHz": 0.306, "highest_NQR_line_MHz": 0.065}, "Bi1": {"Vzz_1e21_V_per_m2": -21.5, "asymmetry": 0.58, "Vzz_axis": "along c (towards a neighbouring Sr)", "isotope": "209Bi", "quadrupole_coupling_size_MHz": 219, "highest_NQR_line_MHz": 35.5}, "Bi2": {"Vzz_1e21_V_per_m2": -15.2, "asymmetry": 0.26, "Vzz_axis": "along c (towards a neighbouring Ca)", "isotope": "209Bi", "quadrupole_coupling_size_MHz": 155, "highest_NQR_line_MHz": 25.7}, "Bi3": {"Vzz_1e21_V_per_m2": -19.9, "asymmetry": 0.17, "Vzz_axis": "towards a neighbouring Sr", "isotope": "209Bi", "quadrupole_coupling_size_MHz": 203, "highest_NQR_line_MHz": 33.7}, "Bi4": {"Vzz_1e21_V_per_m2": -15.8, "asymmetry": 0.13, "Vzz_axis": "towards a neighbouring Sr", "isotope": "209Bi", "quadrupole_coupling_size_MHz": 162, "highest_NQR_line_MHz": 26.9}}}, "ground_state": {"method": "r²SCAN+rVV10", "program": "dft", "energy_above_hull_meV_per_atom": 15, "magnetic_order": "ferromagnetic", "kind_of_order_is_decided_in_this_method": false}, "notes_on_the_results": {"notes": ["By Löwdin's projections, Bi1's p orbital along the axis of Vzz holds 1.38 electrons, and the two across it 1.34 each on average; Bi3's p orbital along the axis of Vzz holds 1.37 electrons, and the two across it 1.33 each on average; Bi4's p orbital along the axis of Vzz holds 1.38 electrons, and the two across it 1.35 each on average. These counts move charge from anions to cations, so they compare only between sites with like neighbours, and to about 0.03 electron. In our tests an imbalance of under 0.2 electron followed the gradient poorly.", "At Sr1, Sr2, Sr3, Ca1 and Ca2, a coarser mesh of k-points may change the gradient by up to a quarter, or by 0.04 × 10²¹ V/m² where it is small.", "The remaining notes are on the crystal's structure and ground state.", "The magnetic order is undecided, since a rougher run with opposed spins, which are slight within the atomic spheres, ended near or below parallel spins and wasn't followed up. DFT often gives a metal weak moments that the real one lacks, so this one's may not be real.", "The ground state's bands, in r²SCAN+rVV10, touch or overlap only slightly, and that functional can close a real gap."]}, "run_times": {"this_property": ["r²SCAN+rVV10 single point with electric field gradients, 2 runs (16 atoms, spin-polarised, 800 eV cutoff): 4.2 min (160 k-points) and 11 min (360 k-points) on 16 vCPUs (AMD EPYC).", "r²SCAN+rVV10 single point (16 atoms, 160 k-points, spin-polarised): 2.4 min on 16 vCPUs (AMD EPYC).", "Together these used 4.7 vCPU-hours."]}}